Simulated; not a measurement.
{"formula": "V4Mn3Co", "space_group": "Pmmm", "property": "electric field gradients and quadrupole couplings", "method": {"name": "r²SCAN", "program": "dft", "known_error": "In our tests on 74 crystals, none a known magnet or with a U, 83 quadrupole couplings lay typically 10% from the measured ones, but small ones can be far off, and in four salts with nearly degenerate d orbitals Fe's Mössbauer splittings were mostly 1.6 to 3 times too large."}, "notes": ["The gradients are for atoms at rest. Vzz is the tensor's principal value of largest size. A coupling is the size of eQVzz/h, for the isotope's tabulated quadrupole moment Q (Stone, IAEA, INDC(NDS)-0833, 2021). A site's number counts its element's sites in the structure's order.", "The gradients are those of the magnetic state, whose order, uneven filling of the orbitals or slight distortion can give a site a gradient or an asymmetry that the structure's symmetry forbids. Where it makes a site's atoms differ, the largest is given. An NQR line leaves out the hyperfine field of that order, which would split it.", "The remaining notes are on the crystal's structure and ground state.", "r²SCAN puts the magnetic metals Cr, Fe and Co too low in energy beside many of their compounds, so one that has been made can seem unstable, most of all where that element is among its competing phases.", "r²SCAN can give a metal moments that are too large, or that the real one lacks, and can choose the wrong order.", "r²SCAN's large moments on V made several metals' volumes over 5% too large in our tests."], "caution": "Some of these results are doubtful; see the notes after them.", "structure": {"cell": {"a": 2.97, "b": 4.129, "c": 8.254}, "sites": [["V", "1a", 0, 0, 0], ["V", "1c", 0, 0, 0.5], ["V", "2r", 0, 0.5, 0.2546], ["Mn", "1f", 0.5, 0.5, 0], ["Mn", "2s", 0.5, 0, 0.2528], ["Co", "1h", 0.5, 0.5, 0.5]], "relaxed_in": "r²SCAN", "starting_structure": "a calculated one from the Alexandria database"}, "values": {"sites": {"V1": {"Vzz_1e21_V_per_m2": 0.39, "asymmetry": 0.35, "Vzz_axis": "along c", "isotope": "51V", "quadrupole_coupling_size_MHz": 0.491, "highest_NQR_line_MHz": 0.104}, "V2": {"Vzz_1e21_V_per_m2": 0.87, "asymmetry": 0.04, "Vzz_axis": "along b", "isotope": "51V", "quadrupole_coupling_size_MHz": 1.09, "highest_NQR_line_MHz": 0.234}, "V3": {"Vzz_1e21_V_per_m2": 0.61, "asymmetry": 0.35, "Vzz_axis": "along c", "isotope": "51V", "quadrupole_coupling_size_MHz": 0.771, "highest_NQR_line_MHz": 0.163}, "Mn1": {"Vzz_1e21_V_per_m2": -0.66, "asymmetry": 0.53, "isotope": "55Mn", "quadrupole_coupling_size_MHz": 5.26, "highest_NQR_line_MHz": 1.51}, "Mn2": {"Vzz_1e21_V_per_m2": -0.28, "asymmetry": 0.52, "isotope": "55Mn", "quadrupole_coupling_size_MHz": 2.27, "highest_NQR_line_MHz": 0.649}, "Co": {"Vzz_1e21_V_per_m2": 0.68, "asymmetry": 0.1, "isotope": "59Co", "quadrupole_coupling_size_MHz": 6.88, "highest_NQR_line_MHz": 1.47}}}, "ground_state": {"method": "r²SCAN", "program": "dft", "energy_above_hull_meV_per_atom": 45, "magnetic_order": "ferrimagnetic"}, "notes_on_the_results": {"notes": ["By Löwdin's projections, V1's d orbitals hold 3.94 electrons, and dxy + dx²−y² − (dxz + dyz)/2 − dz² is +0.02, with z along the axis of Vzz; V2's d orbitals hold 3.97 electrons, and dxy + dx²−y² − (dxz + dyz)/2 − dz² is +0.08, with z along the axis of Vzz; V3's d orbitals hold 3.95 electrons, and dxy + dx²−y² − (dxz + dyz)/2 − dz² is +0.04, with z along the axis of Vzz. These counts move charge from anions to cations, so they compare only between sites with like neighbours, and to about 0.03 electron. A positive imbalance makes Vzz more positive, but uneven p orbitals, which aren't counted, often outweigh it.", "At Mn1, Mn2 and Co, a coarser mesh of k-points may change the gradient by up to a quarter, or by 0.04 × 10²¹ V/m² where it is small."]}, "run_times": {"this_property": ["r²SCAN single point with electric field gradients, 2 runs (8 atoms, spin-polarised): 73 s (1,872 k-points) and 2.0 min (3,724 k-points) on 16 vCPUs (AMD EPYC).", "r²SCAN single point (8 atoms, 840 k-points, spin-polarised): 45 s on 16 vCPUs (AMD EPYC).", "Together these used 63 vCPU-minutes."]}}